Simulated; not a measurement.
{"formula": "MgZrRuPt", "space_group": "F-43m", "property": "Mössbauer parameters", "of": {"nucleus": "99Ru"}, "method": {"name": "r²SCAN", "program": "dft", "known_error": "In our tests its isomer shifts missed 11 measured ones by 0.06 mm/s on average, of a range of 1.9."}, "notes": ["The parameters are for atoms at rest. Velocities are for the γ ray of 89.4 keV.", "The isomer shift is against Ru metal, from the density at the nucleus by a straight line that is fitted to the measured shifts of 11 sites. Four of those are complex ions, which we calculated in salts of our own choice.", "The values leave out spin–orbit coupling."], "structure": {"cell": {"a": 6.41}, "sites": [["Mg", "4a", 0, 0, 0], ["Zr", "4b", 0.5, 0.5, 0.5], ["Ru", "4c", 0.25, 0.25, 0.25], ["Pt", "4d", 0.75, 0.75, 0.75]], "relaxed_in": "r²SCAN", "starting_structure": "a calculated one from the Alexandria database"}, "values": {"sites": {"Ru": {"isomer_shift_mm_per_s": -0.38, "quadrupole_coupling_mm_per_s": 0}}}, "ground_state": {"method": "r²SCAN", "program": "dft", "energy_above_hull_meV_per_atom": 52, "magnetic_order": "none"}, "notes_on_the_results": {"notes": ["By Löwdin's projections, Ru's d orbitals hold 7.73 electrons. These counts move charge from anions to cations, so they compare only between sites with like neighbours, and to about 0.03 electron."]}, "run_times": {"this_property": ["r²SCAN single point with electric field gradients, 2 runs (4 atoms): 22 s (18×18×18 k-mesh) and 44 s (25×25×25 k-mesh) on 4 vCPUs (Intel Xeon).", "r²SCAN single point (4 atoms, 15×15×15 k-mesh): 23 s on 4 vCPUs (Intel Xeon).", "Together these used 5.9 vCPU-minutes."]}}